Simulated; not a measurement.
{"formula": "CoTi6N3", "space_group": "P2_1/m", "property": "orbital make-up of the electronic states", "method": {"name": "r²SCAN, with Löwdin's projections of the states", "program": "our DFT code", "known_error": "In our tests on 61 crystals, our DFT code and VASP agreed within 0.05 eV on a centre and 1 point on a share nine times in ten, but another choice of orbitals often changes a share by 10 to 60% of itself, and typically moves a centre by 0.1 eV, or by 0.3 for an early metal's d and 0.7 for a metal's p."}, "notes": ["Our DFT code projects the states on free atoms' orbitals, made orthogonal by Löwdin's method, and our own script averages over energy, so counts and shares are approximate.", "A shell's centre is the mean energy of the middle 80% of its filled states, over all its element's atoms, and its marks are the means around their 10% and 90% points. Its count includes its share of the bonds, so a formally empty shell has one too.", "What a shell has below the lowest energy that is counted, as in the 2s bands of N, O and F, is left out, so its count can be short.", "Energies are from the Fermi level, and states are counted down to −12 eV. A shell may have gaps between its marks, so its centre is a mean and needn't be a level. Weight in a distant band can pull a mark far out, and the centre too.", "Densities of states are of both spins, and are converged to about 5%, except beside narrow peaks and in dips. Those at the Fermi level are averaged over about 0.1 eV, so beside a steep edge they take in its tail.", "The rest of the states lies in shells that aren't named, such as most elements' outer s, or in no orbital, as between the atoms. Most metals' empty p shells aren't projected on, so their neighbours' counts and shares take in part of that weight.", "The remaining notes are on the crystal's structure and ground state.", "r²SCAN can give a metal moments that are too large, or that the real one lacks, and can choose the wrong order."], "values": {"filled_shells": {"Co 3d": {"electrons_per_atom": 7.8, "centre_eV": -2.06, "lower_mark_eV": -3.0, "upper_mark_eV": -0.8}, "Ti 3d": {"electrons_per_atom": 2.7, "centre_eV": -2.25, "lower_mark_eV": -5.7, "upper_mark_eV": -0.3}, "N 2p": {"electrons_per_atom": 4.2, "centre_eV": -5.29, "lower_mark_eV": -6.5, "upper_mark_eV": -3.8}}, "states_at_the_fermi_level_per_eV_per_atom": 0.49, "mean_states_per_eV_per_atom_in_ranges_from_the_fermi_level": {"−1.5 to 0 eV": 0.72, "−0.3 to 0 eV": 0.69, "0 to 0.3 eV": 0.47, "0 to 1.5 eV": 0.66}, "shares_at_the_fermi_level_percent": {"Ti 3d": 78, "Co 3d": 11, "N 2p": 3, "the rest": 8}, "states_at_the_fermi_level_per_eV_per_atom_of_its_element": {"Co 3d": 0.54, "Ti 3d": 0.64, "N 2p": 0.052}}, "structure": {"cell": {"a": 9.007, "b": 2.991, "c": 9.478, "beta": 110.4}, "sites": [["Co", "2e", 0.1261, 0.25, 0.3876], ["Ti", "2e", 0.0345, 0.25, 0.8679], ["Ti", "2e", 0.268, 0.25, 0.1631], ["Ti", "2e", 0.4317, 0.25, 0.7215], ["Ti", "2e", 0.6468, 0.25, 0.5608], ["Ti", "2e", 0.6585, 0.25, 0.0612], ["Ti", "2e", 0.8662, 0.25, 0.3718], ["N", "2e", 0.2298, 0.25, 0.7833], ["N", "2e", 0.4637, 0.25, 0.3574], ["N", "2e", 0.8524, 0.25, 0.9798]], "relaxed_in": "r²SCAN", "starting_structure": "a calculated one from the Alexandria database"}, "ground_state": {"method": "r²SCAN", "program": "our DFT code", "energy_above_hull_meV_per_atom": 91, "magnetic_order": "antiferromagnetic"}, "notes_on_the_results": {"notes": ["Within 1.5 eV of the Fermi level the density of states, per eV and atom and averaged over about 0.1 eV, is highest (0.94) at the lower end of that range. Within 1.5 eV of the Fermi level it is lowest (0.45) at +0.10 eV."]}, "run_times": {"this_property": ["Our DFT code, r²SCAN single point with density of states (20 atoms, 240 k-points, 1,408-point k-mesh for the density of states, spin-polarised): 4.7 min on 16 vCPUs (AMD EPYC)."]}}